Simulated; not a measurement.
{"formula": "Mg4GaSn2", "space_group": "I4/mmm", "property": "relaxed structure and formation energy", "method": {"name": "r²SCAN", "program": "dft", "known_error": "On alloys and other crystals with few anions or none in our tests, it missed measured formation enthalpies by 0.05 eV per atom and volumes by 1.5% on average. Its competing phases and elements may have used any of our builds. Put on one zero, their energies agreed within 0.13 meV per atom in nine of ten, but about one magnetic run in fifty ended in another state."}, "notes": ["A learned potential took the relaxation's first steps, and DFT finished it. No distortion of lower symmetry was looked for, except any that an order of spins or orbitals brings, so the crystal may be unstable against one.", "The values with spin–orbit coupling rest on a further run, with no atom moved. All the others leave it out.", "The hull is built from a list of measured and predicted phases of these elements, in the same method. Most of those were relaxed by a learned potential and then loosely by DFT, which in a few left the potential's cell as it was.", "The states at the Fermi level are averaged over about 0.1 eV.", "The formation energy is relative to hcp Mg, α-Ga and grey Sn.", "Our list of phases has no other structure of this formula, so none was compared.", "r²SCAN puts grey tin, the reference for Sn, about 0.1 eV per atom too far below white tin, the metal (against the real difference in Mehl et al., arXiv:2010.07168). So a metal's formation energy can be about 0.1 eV too high for each Sn atom, as our fit to measured intermetallics also finds, with a wide scatter. That changes its energy above the hull only where elemental Sn is a competing phase."], "structure": {"cell": {"a": 6.63, "c": 7.485}, "sites": [["Mg", "8f", 0.25, 0.25, 0.25], ["Ga", "2a", 0, 0, 0], ["Sn", "4c", 0, 0.5, 0]], "relaxed_in": "r²SCAN", "before_relaxation": {"source": "a calculated one from the Alexandria database", "space_group": "I4/mmm", "cell": {"a": 6.653, "c": 7.615}, "sites": [["Mg", "8f", 0.25, 0.25, 0.25], ["Ga", "2a", 0, 0, 0], ["Sn", "4c", 0, 0.5, 0]]}}, "values": {"formation_energy_eV_per_atom": -0.075, "energy_above_hull_meV_per_atom": 153, "cohesive_energy_eV_per_atom": 2.39, "band_gap_eV": 0.0, "states_at_fermi_level_per_eV_per_atom": 0.25, "unenhanced_sommerfeld_coefficient_mJ_per_K2_per_mol_of_atoms": 0.58, "density_g_per_cm3": 4.08, "volume_Å3_per_atom": 23.5, "magnetic_order": "none", "formation_energy_with_spin_orbit_eV_per_atom": -0.075, "band_gap_with_spin_orbit_eV": 0.0, "states_at_fermi_level_with_spin_orbit_per_eV_per_atom": 0.25, "dimensions_of_bonding": 3, "is_polar": false, "nearest_neighbours_Å": {"Mg–Ga": 3.0, "Mg–Sn": 3.0}, "neighbours": {"Mg": "2 Ga at 3.00 Å, 4 Sn at 3.00 Å and 4 Mg at 3.32 Å", "Ga": "8 Mg at 3.00 Å and 4 Sn at 3.32 Å [distorted cuboctahedron]", "Sn": "8 Mg at 3.00 Å and 2 Ga at 3.32 Å"}, "shortest_distances_of_other_pairs_Å": {"Sn–Sn": 3.74}, "lowest_mixture_of_other_formulas": [{"formula": "Mg2Sn", "space_group": "Fm-3m", "share_of_atoms": 0.771, "formation_energy_eV_per_atom": -0.26, "structure_is_from": "the Materials Project"}, {"formula": "Mg2Ga5", "space_group": "I4/mmm", "share_of_atoms": 0.2, "formation_energy_eV_per_atom": -0.137, "structure_is_from": "the Materials Project"}, {"formula": "Sn", "share_of_atoms": 0.029}], "energy_above_that_mixture_meV_per_atom": 153}, "notes_on_the_results": {"notes": ["No moments survive from a start with parallel spins."]}, "run_times": {"relaxation_and_ground_state": ["The learned potential PET-MAD, first guess at the structure, which DFT may not use (7 atoms): 12 s on 4 vCPUs (AMD EPYC).", "r²SCAN single point, 4 runs (7 atoms): from 6 s (192 k-points, light settings) to 12 s (576 k-points) on 4 vCPUs (Intel Xeon), summing to 39 s.", "r²SCAN relaxation, 2 runs (7 atoms): 15 s (256 k-points, 5 steps) and 19 s (6×6×6 k-mesh, 8 steps) on 4 vCPUs (Intel Xeon).", "r²SCAN relaxation (7 atoms, 576 k-points, 5 steps): 5 s on 16 vCPUs (AMD EPYC).", "r²SCAN single point with band energies (7 atoms, 7×7×7 k-mesh, bands at 145 k-points): 18 s on 4 vCPUs (Intel Xeon).", "r²SCAN single point with density of states (7 atoms, 5×5×5 k-mesh, 10×10×10 k-mesh for the density of states): 11 s on 4 vCPUs (Intel Xeon).", "r²SCAN+SOC single point with density of states (7 atoms, 5×5×5 k-mesh, 10×10×10 k-mesh for the density of states): 11 s on 16 vCPUs (Intel Xeon).", "Together these used 12 vCPU-minutes."]}}